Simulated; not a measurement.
{"series": "(Cp)* → cyclo[CCHCHCHCH]* + H* (Cp is cyclopentadienyl, C5H5) on RuAl(100)", "what_changes": "the layer that covers the face", "about": "These values are gathered from the members' own records, and the series may have further members that aren't given here. A pair of members is compared in the methods that have both. The methods disagree on it if two put it in opposite orders, each by more than any stated margin, and it's otherwise too close to tell if one is within that margin. Signs are counted likewise. A percentage is null where the mean size is within the margin. Agreement between methods doesn't show that they're right.", "quantities": [{"quantity": "the top above the reactants, in eV", "methods_and_checks": ["Plane-wave PAW DFT. rev-vdW-DF2 made the structures and vibrations, from starts that learned potentials proposed, and r²SCAN+rVV10, optB88-vdW and RPBE are single points on those structures. optB88-vdW is close kin to rev-vdW-DF2, so their agreement shows little. RPBE has no dispersion, so it binds large fragments too weakly, to the slab and to each other. A star marks what is adsorbed. Energies are electronic, with no zero-point energy unless they say so. PET-MAD ran with D3 dispersion. A covered cell keeps its whole layer, and no barrier to getting through that is counted. Against 15 barriers of small molecules on Ru, Rh, Ir and NiAl, derived from measurements (three are those of functionals that match molecular beams, one of them RPBE), the mean absolute error was 0.41 eV (46% of the mean size) in rev-vdW-DF2, 0.50 (55%) in r²SCAN+rVV10, 0.35 (39%) in optB88-vdW and 0.16 (18%) in RPBE. On average rev-vdW-DF2 put the 7 from the gas 0.56 eV (77%) too low, the 5 splittings on the surface 0.29 eV (31%) too low and the 3 recombinations 0.28 eV (22%) too high. In rev-vdW-DF2, 29 differences between them of over 0.2 eV (0.87 on average) were 58% off, and 86% had the right sign. So rev-vdW-DF2 missed our pass mark (0.2 eV and 25%, with differences under 50% off and 85% right in sign). RPBE met it. Trends between faces are barely tested. No measured case had a halogen, a precursor or a large ligand, or was on Mo or a silicide. That check is of clean faces. Among spectators only two values were checked, water's binding among O on Ru and CO's barrier to burning among O on Rh (with 0.44 of a layer, against the measured 0.5), and the mean absolute error was 0.18 eV (20% of the mean size) in rev-vdW-DF2, 0.33 (37%) in r²SCAN+rVV10, 0.18 (21%) in optB88-vdW and 0.27 (30%) in RPBE. These are too few for a pass."], "members": [{"member": "none", "rev-vdW-DF2": 1.64, "r²SCAN+rVV10": 1.67, "optB88-vdW": 1.67, "RPBE": 1.62}, {"member": "I*, 4 in the cell, or 3.7 a nm²", "rev-vdW-DF2": 2.08, "r²SCAN+rVV10": 2.15, "optB88-vdW": 2.13, "RPBE": 2.14}], "agreement": {"margin": 0.05, "all methods but RPBE": {"on_each_member's_sign": {"agree": 2, "disagree": 0}, "on_each_pair's_order": {"agree": 1, "disagree": 0}}, "all methods": {"on_each_member's_sign": {"agree": 2, "disagree": 0}, "on_each_pair's_order": {"agree": 1, "disagree": 0}}, "r²SCAN+rVV10 against rev-vdW-DF2": {"on_each_member's_sign": {"agree": 2, "disagree": 0}, "on_each_pair's_order": {"agree": 1, "disagree": 0}, "mean_difference": 0.05, "mean_absolute_difference_as_percent_of_the_mean_size": 2.7, "mean_absolute_difference_in_changes_between_members_as_percent_of_their_mean_size": 9.1}, "optB88-vdW against rev-vdW-DF2": {"on_each_member's_sign": {"agree": 2, "disagree": 0}, "on_each_pair's_order": {"agree": 1, "disagree": 0}, "mean_difference": 0.04, "mean_absolute_difference_as_percent_of_the_mean_size": 2.2, "mean_absolute_difference_in_changes_between_members_as_percent_of_their_mean_size": 4.5}, "RPBE against rev-vdW-DF2": {"on_each_member's_sign": {"agree": 2, "disagree": 0}, "on_each_pair's_order": {"agree": 1, "disagree": 0}, "mean_difference": 0.02, "mean_absolute_difference_as_percent_of_the_mean_size": 2.2, "mean_absolute_difference_in_changes_between_members_as_percent_of_their_mean_size": 18.2}}}]}